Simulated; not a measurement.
{"formula": "Sc3NiIr", "space_group": "Pmmn", "property": "Mössbauer parameters", "of": {"nucleus": "193Ir"}, "method": {"name": "r²SCAN", "program": "dft", "known_error": "These runs use's own PAW data, which differ from the ground state's."}, "notes": ["Spin–orbit coupling is left out, which can move the gradients at and beside Ir. In our tests it moved some heavy elements' by next to nothing, and Bi's in Bi₂Se₃ by over half."], "structure": {"origin_choice": 2, "cell": {"a": 4.281, "b": 7.735, "c": 5.56}, "sites": [["Sc", "2a", 0.25, 0.25, 0.2492], ["Sc", "4e", 0.25, 0.0463, 0.7443], ["Ni", "2b", 0.25, 0.75, 0.0174], ["Ir", "2b", 0.25, 0.75, 0.4584]], "relaxed_in": "r²SCAN", "starting_structure": "a calculated one from the Alexandria database"}, "values": {"sites": {"Ir": {"isomer_shift_mm_per_s": 2.22, "quadrupole_splitting_mm_per_s": -1.42, "Vzz_1e21_V_per_m2": -9.16, "asymmetry": 0.22, "Vzz_axis": "along c (towards a neighbouring Ni)"}}}, "ground_state": {"method": "r²SCAN", "program": "dft", "energy_above_hull_meV_per_atom": 82, "magnetic_order": "none"}, "notes_on_the_results": {"notes": ["The parameters are for atoms at rest. Velocities are for the γ ray of 73 keV. The splitting has the sign of eQVzz, for the ground level's tabulated quadrupole moment Q of +751 mb (Stone, IAEA, INDC(NDS)-0833, 2021).", "By Löwdin's projections in the DFT code, Ir's d orbitals hold 8.14 electrons, and dxy + dx²−y² − (dxz + dyz)/2 − dz² is +0.10, with z along the axis of Vzz. These counts move charge from anions to cations, so they compare only between sites with like neighbours, and to about 0.03 electron. A positive imbalance makes Vzz more positive, but uneven p orbitals, which aren't counted, often outweigh it.", "The isomer shift is against Ir metal, from the density at the nucleus by a straight line that is fitted to the measured shifts of 7 sites. So few sites make the known error itself unsure, and five of them are complex ions, which we calculated in salts of our own choice."]}, "run_times": {"this_property": ["r²SCAN single point with electric field gradients (10 atoms, 2,156 k-points): 1.7 min on 4 vCPUs (Intel Xeon).", "r²SCAN single point with electric field gradients on a coarser k-mesh as a check (10 atoms, 1,056 k-points): 1.9 min on 4 vCPUs (Intel Xeon).", "r²SCAN single point (10 atoms, 490 k-points): 63 s on 4 vCPUs (Intel Xeon).", "Together these used 18 vCPU-minutes."]}}